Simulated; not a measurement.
{"formula": "CsLaZnSe3", "space_group": "Cmcm", "property": "effective masses", "method": {"name": "r²SCAN+rVV10 without spin–orbit coupling or phonons, as the bare bands' conductivity masses, averaged over each edge's carriers at 300 K", "program": "The DFT code and BoltzTraP2 26.3.1", "known_error": "In our tests against HSE06 with spin–orbit coupling, r²SCAN's mean masses were 8% off for the electrons of 12 semiconductors and 13% off for the holes of nine, which were mostly too light."}, "notes": ["A carrier's mass is the harmonic mean over directions.", "The distance to the next band is the least at one k-point, among the states within 0.1 eV of the edge.", "The remaining notes are on the crystal's structure and ground state.", "The gap in r²SCAN+rVV10 is typically 20 to 30% too narrow, by our tests."], "values": {"electron_mass_mₑ": 0.41, "electron_masses_by_direction_mₑ": {"along a": 0.26, "along c": 0.39, "along b": 0.99}, "electron_density_of_states_mass_mₑ": 0.42, "effective_density_of_conduction_states_at_300_K_per_cm3": 6.9e+18, "conduction_bottom_at": "Γ", "distance_to_the_next_conduction_band_eV": 0.36, "hole_mass_mₑ": 1.2, "hole_masses_by_direction_mₑ": {"along a": 0.44, "along b": 4.1, "along c": 16}, "hole_density_of_states_mass_mₑ": 2.4, "effective_density_of_valence_states_at_300_K_per_cm3": 9.4e+19, "valence_top_at": "Γ", "distance_to_the_next_valence_band_eV": 0.0}, "structure": {"cell": {"a": 4.309, "b": 15.659, "c": 11.445}, "sites": [["Cs", "4c", 0, 0.2603, 0.25], ["La", "4a", 0, 0, 0], ["Zn", "4c", 0, 0.5414, 0.25], ["Se", "4c", 0, 0.9464, 0.25], ["Se", "8f", 0, 0.377, 0.5695]], "relaxed_in": "r²SCAN+rVV10", "starting_structure": "a calculated one from the Open Quantum Materials Database"}, "ground_state": {"method": "r²SCAN+rVV10", "program": "dft", "energy_above_hull_meV_per_atom": 0, "magnetic_order": "none"}, "run_times": {"this_property": ["r²SCAN+rVV10 single point with band energies, 6 runs (12 atoms, 24 k-points): from 13 s (bands at 34 k-points) to 54 s (bands at 320 k-points) on 16 vCPUs (Intel Xeon), summing to 3.6 min.", "BoltzTraP2, band interpolation and Boltzmann transport (12 atoms, 7 bands, 674 irreducible k-points): 18 s on 4 vCPUs (AMD EPYC).", "Together these used 59 vCPU-minutes."]}}